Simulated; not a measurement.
{"formula": "CsTbGeBr6", "space_group": "P312", "property": "effective masses", "method": {"name": "r²SCAN+rVV10 without spin–orbit coupling or phonons, as the bare bands' conductivity masses, averaged over each edge's carriers at 300 K", "program": "Our DFT code and BoltzTraP2 26.3.1"}, "notes": ["A carrier's mass is the harmonic mean over directions.", "The distance to the next band is the least at one k-point, among the states within 0.1 eV of the edge.", "A density-of-states mass gives the effective density of states at 300 K, and can lie under the conductivity mass where a band isn't parabolic.", "Real 4f levels, which are left out, can lie within the gap, and then take the place of a band edge.", "Coordinates of k are in the reciprocal axes of the conventional cell.", "The remaining notes are on the crystal's structure and ground state.", "Tb is calculated as trivalent, with its 4f electrons held in the core, so their moment and levels are left out. Its PAW file is pslibrary's, regenerated with an added f projector that was set by agreement with VASP.", "The gap in r²SCAN+rVV10 is usually too narrow, but the 4f levels that are left out, above all Pr's and Tb's, can really lie inside a wide gap, and make the real one narrower still."], "caution": "Some of these results are doubtful; see the notes after them.", "structure": {"cell": {"a": 7.239, "c": 7.882}, "sites": [["Cs", "1a", 0, 0, 0], ["Tb", "1d", "1/3", "2/3", 0.5], ["Ge", "1f", "2/3", "1/3", 0.5], ["Br", "6l", -0.0006, 0.3723, 0.2944]], "relaxed_in": "r²SCAN+rVV10", "starting_structure": "a calculated one from the Alexandria database"}, "values": {"electron_mass_mₑ": 1.8, "electron_masses_by_direction_mₑ": {"in the ab plane": 1.7, "along c": 2.2}, "electron_density_of_states_mass_mₑ": 2.5, "effective_density_of_conduction_states_at_300_K_per_cm3": 9.7e+19, "conduction_bottom_at": "near k = (0.67, −0.33, 0.25)", "distance_to_the_next_conduction_band_eV": 0.23, "hole_mass_mₑ": 18, "hole_masses_by_direction_mₑ": {"in the ab plane": 14, "along c": 42}, "hole_density_of_states_mass_mₑ": 15, "effective_density_of_valence_states_at_300_K_per_cm3": 1.4e+21, "valence_top_at": "near k = (0.67, −0.33, 0.49)", "distance_to_the_next_valence_band_eV": 0.94}, "ground_state": {"method": "r²SCAN+rVV10", "program": "our DFT code", "energy_above_hull_meV_per_atom": 50, "magnetic_order_without_4f_moments": "none"}, "notes_on_the_results": {"on_the_method": {"known_error": "We have no test on bands as narrow as its holes', whose masses depend strongly on the functional, and whose real carriers often hop as small polarons."}}, "run_times": {"this_property": ["Our DFT code, r²SCAN+rVV10 single point with band energies, 3 runs (9 atoms, 48 k-points): from 12 s (bands at 1 k-point) to 25 s (bands at 35 k-points) on 4 vCPUs (Intel Xeon), summing to 61 s.", "Our DFT code, r²SCAN+rVV10 single point with band energies, 3 runs (9 atoms, 48 k-points): from 20 s (bands at 184 k-points) to 50 s (bands at 320 k-points) on 16 vCPUs (Intel Xeon), summing to 1.8 min.", "BoltzTraP2, band interpolation and Boltzmann transport (9 atoms, 4 bands, 220 irreducible k-points): 3 s on 4 vCPUs (AMD EPYC).", "Together these used 33 vCPU-minutes."]}}